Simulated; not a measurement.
{"formula": "As", "space_group": "R-3m", "property": "optical response and colour of a metal", "method": {"name": "r²SCAN+rVV10", "program": "dft", "known_error": "In our tests on 21 metals, its reflectance near 633 nm missed the measured one by 4 percentage points in the median, but by 19 to 28 in copper, TiN and AuAl₂, and in an earlier test by 38 in VN."}, "notes": ["The spectrum is that of independent particles, without local fields or spin–orbit coupling. The free electrons' damping isn't calculated, but taken as 0.1 eV. The transitions between bands are smeared by 0.1 eV, and their lifetimes, which would smooth peaks and dips, are left out.", "A reflectance is a flat surface's at normal incidence, and the colour is that of its mirror reflection in daylight. They and ε are means over polarisations. The film is free-standing and has that mean ε, and the sunlight is AM1.5G. The sphere is far smaller than the wavelength, and a value for a range is a mean over photon energy.", "Local fields would change ε most for light polarised perpendicular to its layers.", "The lowest plasmon is taken as the first energy at which ε₁ rises through zero with an ε₂ under 2, or under 5 if that zero is sharp."], "structure": {"cell": {"a": 3.76, "c": 10.75}, "sites": [["As", "6c", 0, 0, 0.2259]], "relaxed_in": "r²SCAN+rVV10", "starting_structure": "a measured one from the Crystallography Open Database"}, "values": {"unscreened_plasma_energy_of_free_electrons_eV": 2.63, "least_unscreened_plasma_energy_over_polarisations_eV": 2.45, "polarisation_of_plasmon_and_onset": "across c", "lowest_plasmon_eV": null, "interband_onset_eV": null, "reflectance_percent": {"450 nm": 52, "550 nm": 52, "633 nm": 51, "650 nm": 50}, "permittivity_at_633_nm": {"ε1": 12, "ε2": 23}, "interband_ε2": {"0.5 eV": 34, "0.75 eV": 32, "1 eV": 28, "1.25 eV": 25, "1.5 eV": 25, "2 eV": 23, "3 eV": 25, "5 eV": 9.0}, "colour_CIELAB": {"L*": 77, "a*": -1, "b*": -1, "C*": 1}, "sunlight_absorbed_by_an_opaque_piece_percent": 47, "daylight_through_a_10_nm_film_percent": 18, "width_of_hyperbolic_range_eV": 0.0, "absorption_of_a_small_sphere_in_water_um2_per_um3": {"400 to 700 nm": 7.9, "700 to 1350 nm": 3.7}, "mean_interband_ε2_from_800_to_2500_nm": 29}, "ground_state": {"method": "r²SCAN+rVV10", "program": "dft", "energy_above_hull_meV_per_atom": 0, "magnetic_order": "none"}, "notes_on_the_results": {"notes": ["The free electrons' plasma energy is 2.63 eV (2.7 across c and 2.4 along c). The plasmon is given for light polarised across c, where the crystal conducts best. That polarisation's ε₁ first rises through zero at 0.32 eV, but with an ε₂ of 40 that is too damped to count as a plasmon. That polarisation has no plasmon up to 18 eV.", "Up to 8 eV, the mean ε₂ of the transitions between bands has local peaks of 37 at 0.6 eV and 32 at 3.4 eV. For light polarised across c, the ε₂ of the transitions between bands is already over 1 at 0.3 eV, the lowest energy that is looked at, so no onset is given.", "At 633 nm, by axis, ε is 11 + 28i across c and 15 + 13i along c. Depending on the polarisation, it reflects 55% across c and 43% along c, a contrast of 12 points.", "The absorption of a small sphere of it in water has no strong, clear peak between 0.5 and 5 eV, but rises to 54 μm² per μm³ by 5 eV. The sphere's plasmon needs ε₁ near −3.5 and a small ε₂.", "From 3.26 eV to 3.48 eV, ε₁ is negative for one polarisation and positive for another. But to count as hyperbolic it has to be larger in size than ε₂ in both, and no such range is 0.05 eV wide. Within that stretch it comes nearest at 3.42 eV, where ε is −3.8 + 27i across c and 7.0 + 43i along c."]}, "run_times": {"this_property": ["r²SCAN+rVV10 single point with independent-particle optics (2 atoms, 1,600 k-points, 14 empty bands): 8.3 min on 4 vCPUs (Intel Xeon)."]}}